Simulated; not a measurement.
{"step": "CHCHCCHCHC* → CCHCHC* + C2H2*", "face": "Co(0001)", "about": "Part of a network of reactions for the thermal atomic layer deposition of Co on itself. The slab was cut from the crystal at rev-vdW-DF2's lattice (a = 2.478, c = 4.003 Å), and is 6.0 Å thick, with its lowest 50% of atoms held. It's a magnet in rev-vdW-DF2, with up to 1.7 μB on an atom, and the learned potentials that proposed its structures take no spin. In rev-vdW-DF2's tests of this slab with Cl, CO and an adatom, a finer k-mesh than the energies' moved an energy of adsorption by up to 0.02 eV (1.2%), a wider cell (where the site was the same) by 0.01 eV (0.7%), and more held layers by 0.02 eV (0.9%), where the percentages are of those energies' mean size. r²SCAN+rVV10 makes the clean slab a stronger magnet than rev-vdW-DF2 does (1.80 μB an atom against 1.67), and can stand apart on it: counted from CH₄ and H₂, it puts a C atom 0.67 eV higher, against at most 0.13 on the pure metals without spin.", "method": "Plane-wave PAW DFT in our DFT code. rev-vdW-DF2 made the structures and vibrations, from starts that learned potentials proposed, and r²SCAN+rVV10, optB88-vdW and RPBE are single points on those structures. optB88-vdW is close kin to rev-vdW-DF2, so their agreement shows little, and RPBE has no dispersion, so it binds large fragments too weakly. A star marks what is adsorbed. Each fragment is alone in its cell on a clean face, where a film that grows is crowded and rough. Energies are electronic, with no zero-point energy unless they say so. The slab is Co64, with its lowest 32 atoms held, in a cell of 0.85 nm² by 22.5 Å, with a dipole correction. Its k-mesh is 2×2 shifted for structures and 3×3 shifted for energies, which are extrapolated from a Gaussian smearing of 0.2 eV. Each energy had a search for lower electronic states. rev-vdW-DF2's also tested for a magnet, and the other methods have spin only where it found one. Wavenumbers are with the slab held still, so by the reduced mass the stretch of a bond to one of its atoms is too low, by up to about half where that atom is much the lighter. Reactants and products are each at their lowest found, and apart, from runs that aren't among those timed here. Atoms count as bonded within 1.22 times the sum of their covalent radii plus 0.1 Å, and hollows of different stacking aren't told apart.", "search": "The learned potential PET-MAD began 18 scans and 40 guesses with the bonds half made, and refined the lowest, which it also tried at 24 other places. Another learned potential climbed from 32 copies of the lowest tops. DFT tried 2 of the lowest paths, and a lower one may exist. Moves between sites and conformers are taken to be faster than the step. One calculator jumped between all these structures, which is the likely cause of any warning on its trajectory's energy.", "known_errors": ["Against 15 barriers of small molecules on Ru, Rh, Ir and NiAl, derived from measurements (three are those of functionals that match molecular beams, one of them RPBE), the mean absolute error was 0.41 eV (46% of the mean size) in rev-vdW-DF2, 0.50 (55%) in r²SCAN+rVV10, 0.35 (39%) in optB88-vdW and 0.16 (18%) in RPBE. On average rev-vdW-DF2 put the 7 from the gas 0.56 eV (77%) too low, the 5 splittings on the surface 0.29 eV (31%) too low and the 3 recombinations 0.28 eV (22%) too high. In rev-vdW-DF2, 29 differences between them of over 0.2 eV (0.87 on average) were 58% off, and 86% had the right sign. So rev-vdW-DF2 missed our pass mark (0.2 eV and 25%, with differences under 50% off and 85% right in sign). RPBE met it. Trends between faces are barely tested. No measured case had a halogen, a precursor or a large ligand, or was on Mo or a silicide.", "A random 162 steps were searched again on PET-MAD alone, about three times as hard and from another seed. In rev-vdW-DF2 its top was over 0.1 eV lower (about 14% of a typical barrier) in 24, and that much higher in 11. Only 10 of the lower ones were converged saddles that lead to the products, and those were at most 0.5 eV lower.", "As a test of the program alone, VASP made r²SCAN+rVV10 single points on the same structures for 1099 steps of smaller fragments without spin. Its barriers differed from our DFT code's by a mean 0.004 eV (0.6% of their mean size), and by at most 0.03."], "outcome": "The top is a saddle that was converged on DFT's forces, with a negative curvature along its mode. DFT relaxations from its two sides gave the structures before and after it. Those could stop at 0.05 eV/Å, so either may be a shelf and no true minimum. The C–C distance is already 2.13 Å in the minimum before this saddle, which is past what counts as a bond. DFT also followed that first stretch, and its top lies 0.06 eV lower in rev-vdW-DF2, though that is no converged saddle.", "top_above_the_reactants_eV": {"rev-vdW-DF2": 0.8, "r²SCAN+rVV10": 0.93, "optB88-vdW": 0.81, "RPBE": 0.87, "range": "0.13 eV, 15% of their mean size (0.13 eV without RPBE)"}, "reaction_energy_eV": {"rev-vdW-DF2": -0.23, "r²SCAN+rVV10": -0.18, "optB88-vdW": -0.21, "RPBE": -0.24, "range": "0.06 eV, 28% of their mean size (0.05 eV without RPBE)", "signs": "agree"}, "rates": {"about": "By transition-state theory, at kT/h over the highest in free energy of the top and the two sides, with no tunnelling, diffusion or count of equivalent paths. Where two fragments meet, a constant is per site, and is to be multiplied by both coverages. The adsorbate's atoms vibrate harmonically on a rigid slab, with imaginary modes and those under 50 cm⁻¹ raised to that, which understates the entropy of what is loosely bound.", "°C": [200, 300, 400], "forward": {"rev-vdW-DF2_zero_point_change_to_the_top_eV": -0.05, "rev-vdW-DF2_prefactor_over_the_top_at_300_°C_per_s": "7.6e+12", "log10_rate_constant_per_s": {"rev-vdW-DF2": [4.8, 6.3, 7.3], "r²SCAN+rVV10": [3.5, 5.2, 6.4], "optB88-vdW": [4.7, 6.2, 7.2], "RPBE": [4.1, 5.6, 6.8], "range": [1.3, 1.1, 0.9], "range_without_RPBE": [1.3, 1.1, 0.9]}}, "backward": {"rev-vdW-DF2_zero_point_change_to_the_top_eV": 0.01, "rev-vdW-DF2_prefactor_over_the_top_at_300_°C_per_s": "4.4e+12", "log10_rate_constant_per_s": {"rev-vdW-DF2": [1.5, 3.5, 4.8], "r²SCAN+rVV10": [0.8, 2.9, 4.3], "optB88-vdW": [1.7, 3.6, 4.9], "RPBE": [0.7, 2.8, 4.3], "range": [1.0, 0.8, 0.6], "range_without_RPBE": [0.9, 0.7, 0.6]}}}, "in_rev-vdW-DF2": {"apart": {"CHCHCCHCHC*": "C to 3 Co (×3); C to 1 Co (×3)", "C2H2*": "C to 3 Co (×2)", "CCHCHC*": "C to 3 Co (×2); C to 1 Co (×2)"}, "along_the_path": {"before": {"eV_against_the_top_on_the_structures_mesh": -0.06, "parting_C6–C7_Å": 2.13, "bonded": "C to 3 Co (×4); C to 1 Co (×2)"}, "top": {"eV_against_the_top_on_the_structures_mesh": 0.0, "parting_C6–C7_Å": 2.35, "bonded": "C to 3 Co (×4); C to 1 Co (×2)"}, "after": {"eV_against_the_top_on_the_structures_mesh": -0.2, "parting_C6–C7_Å": 2.67, "bonded": "C to 3 Co (×4); C to 1 Co (×2)"}}, "at_the_top": {"bonds_to_the_slab_Å": {"C1–Co(s)": [1.84, 1.87, 1.9], "C2–Co(s)": [2.17], "C4–Co(s)": [2.24], "C6–Co(s)": [1.78, 1.79, 2.33], "C7–Co(s)": [1.94, 2.04, 2.09], "C9–Co(s)": [1.94, 2.03, 2.04]}, "own_bonds_Å": {"C1–C2": 1.42, "C2–C4": 1.46, "C4–C6": 1.41, "C7–C9": 1.41}, "bader_charge_e": -1.65, "bader_charges_e": {"C1": -0.52, "C2": -0.08, "C4": -0.05, "C6": -0.48, "C7": -0.36, "C9": -0.42}, "work_function_eV": {"clean": 5.21, "with_it": 4.31}, "d_band_centre_of_the_bonded_atoms_when_clean_eV": -1.39, "moment_of_the_cell_μB": {"clean": 106.89, "with_it": 101.44}, "largest_move_of_a_slab_atom_Å": 0.38, "wavenumbers_cm-1": "91i 189 242 276 287 343 369 392 448 457 501 511 610 709 749 754 826 862 887 984 1072 1138 1159 1176 1278 1365 2961 3026 3035 3040", "structure_Å": "C1 0.00 0.00 1.21; C2 0.48 1.01 2.09; H3 -0.16 1.49 2.84; C4 1.91 1.27 2.11; H5 2.31 2.00 2.83; C6 2.80 0.51 1.32; C7 2.44 -1.80 1.53; H8 1.95 -1.62 2.49; C9 3.71 -2.43 1.45; H10 4.20 -2.81 2.36; Co(s) -1.27 -0.73 0.09; Co(s) -0.01 1.49 0.03; Co(s) 1.29 -0.80 0.11; Co(s) 2.43 1.61 -0.04; Co(s) 3.72 -0.70 0.37; Co(s) 2.40 -3.00 0.00; Co(s) 4.94 -2.86 0.01"}}, "doubts": ["Some of these results are doubtful; see the notes after them."], "notes_on_the_results": {"doubts": ["CHCHCCHCHC* changes the cell's moment by -4.6 μB in rev-vdW-DF2, but by -1.8 in r²SCAN+rVV10, so their magnetic states may differ.", "CCHCHC* changes the cell's moment by -4.0 μB in rev-vdW-DF2, but by -1.8 in r²SCAN+rVV10, so their magnetic states may differ.", "The top changes the cell's moment by -5.5 μB in rev-vdW-DF2, but by -2.0 in r²SCAN+rVV10, so their magnetic states may differ."]}, "run_times": ["a search for a fragment's poses with the learned potential PET-MAD (74 atoms): 670 s on 16 vCPUs (Intel Xeon).", "a search for a step's saddles with the learned potential PET-MAD (74 atoms): 1,772 s on 16 vCPUs (Intel Xeon).", "rev-vdW-DF2 search for a saddle and its ends in our DFT code, with the learned potential PET-MAD choosing the steps, 2 runs (74 atoms): 1,946 to 2,915 s each on 16 vCPUs (Intel Xeon).", "rev-vdW-DF2 relaxation of a slab in our DFT code (64 atoms): 82 s on 16 vCPUs (Intel Xeon).", "rev-vdW-DF2 single point on a slab in our DFT code, with a search for lower electronic states, 3 runs (64 to 74 atoms): 138 to 294 s each on 16 vCPUs (AMD EPYC, Intel Xeon).", "r²SCAN+rVV10 single point on a slab in our DFT code, with a search for lower electronic states, 2 runs (64 to 74 atoms): 241 to 312 s each on 16 vCPUs (AMD EPYC).", "optB88-vdW single point on a slab in our DFT code, with a search for lower electronic states, 2 runs (64 to 74 atoms): 157 to 277 s each on 16 vCPUs (AMD EPYC, Intel Xeon).", "RPBE single point on a slab in our DFT code, with a search for lower electronic states, 2 runs (64 to 74 atoms): 124 to 326 s each on 16 vCPUs (AMD EPYC, Intel Xeon).", "searches for saddles and their ends with a learned potential, and not DFT (74 atoms): 15 s on one shared H100.", "rev-vdW-DF2 force constants of an adsorbate by finite differences in our DFT code, 2 runs (74 atoms): 724 to 1,646 s each on 16 vCPUs (AMD EPYC, Intel Xeon)."]}